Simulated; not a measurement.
{"formula": "NH4Cl", "space_group": "P-43m", "property": "relaxed structure and ground state", "method": {"name": "r²SCAN0", "program": "dft", "in_general": "The crystal is relaxed with density functional theory in a plane-wave PAW code, using r²SCAN0, a hybrid of r²SCAN with a quarter of exact exchange, with spin. DFT starts from a learned potential's guess (PET-MAD or PET-OMat) where that lies near the starting structure, and from the starting structure too where the guess goes far. A few collinear magnetic orders are tried wherever a moment survives, and the relaxation keeps the starting symmetry unless such an order lowers it. All this is at 0 K, for perfectly ordered crystals, without zero-point energy, spin–orbit coupling, a Hubbard U or long-range dispersion forces. Here r²SCAN relaxes each crystal first and searches its magnetic orders. r²SCAN0 then relaxes it again on a coarser k-mesh, and its energy is corrected to the usual mesh by the change that r²SCAN shows between the two. In HSE06, where we tested it, that leaves an error of about 2 meV per atom in an insulator, and up to 20 in a metal. Where both functionals give a crystal no moments and a gap of over 0.15 eV, and r²SCAN shows that the coarser mesh displaces its structure, that is corrected in the same way.", "caveats": ["At room temperature it is cubic, with its NH₄ ions in two orientations at random. This is the cubic form that it takes when cold, in which they all have the same."]}, "values": {"volume_Å3_per_atom": 9.36, "density_g_per_cm3": 1.58, "formation_energy_eV_per_atom": -0.685, "band_gap_eV": 7.6, "least_direct_gap_eV": 7.6, "magnetic_order": "none"}, "structure": {"cell": {"a": 3.83}, "sites": [["N", "1a", 0, 0, 0], ["H", "4e", 0.1545, 0.1545, 0.1545], ["Cl", "1b", 0.5, 0.5, 0.5]], "relaxed_in": "r²SCAN0", "starting_structure": "a calculated one from the Materials Project", "before_relaxation": {"space_group": "P-43m", "cell": {"a": 3.809}, "sites": [["N", "1a", 0, 0, 0], ["H", "4e", 0.1567, 0.1567, 0.1567], ["Cl", "1b", 0.5, 0.5, 0.5]]}}, "notes_on_the_results": {"notes": ["Relaxed NH₄Cl: space group P-43m, 6 atoms in the primitive cell, 9.36 Å³ per atom, 1.58 g/cm³", "Neighbours: N has 4 H at 1.02 Å. H has 1 N at 1.02 Å, and faces 1 Cl at 2.29 Å (N–H···Cl 180°). Cl has 4 H at 2.29 Å.", "The strongest bonds, judged by their lengths, form separate NH₄ groups and single Cl atoms, and the shortest contact between those is H–Cl at 2.29 Å. Between atoms other than H it is N–Cl at 3.32 Å.", "Formation energy: −0.685 eV per atom, from N₂ molecules, H₂ molecules and Cl₂ molecules.", "Magnetism: no moments.", "r²SCAN had relaxed the crystal to 9.38 Å³ per atom.", "Band gap (r²SCAN0): 7.60 eV, direct, at Γ. On this structure r²SCAN's gap is 5.74 eV, and direct."]}, "run_times": {"this_calculation": ["r²SCAN single point, 3 runs (6 atoms): from 3 s (686 k-points) to 6 s (256 k-points, spin-polarised) on 4 vCPUs (Intel Xeon), summing to 12 s.", "r²SCAN relaxation, 2 runs (6 atoms): 4 s (256 k-points, 6 steps) and 5 s (686 k-points, 2 steps) on 4 vCPUs.", "r²SCAN0 relaxation (6 atoms, 54 k-points, 4 steps): 10 s on 16 vCPUs (Intel Xeon).", "r²SCAN single point with band energies, 2 runs (6 atoms, 256 k-points): 4 s (bands at 72 k-points) and 4 s (bands at 20 k-points) on 4 vCPUs (Intel Xeon).", "r²SCAN0 single point with band energies (6 atoms, 5×5×5 k-mesh, bands at 2 k-points): 3 s on 16 vCPUs (AMD EPYC).", "Together these used 5.4 vCPU-minutes."]}}